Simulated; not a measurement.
{"defect": "interstitial H", "place": "0.2 Å into the 4H-SiC from interface 1, 4H-SiC(11-20) under nitrided SiO₂", "stack": "nitrided SiO₂ on 4H-SiC(11-20)", "series": ["interstitial H in a stack of nitrided SiO₂ on 4H-SiC(11-20), by its depth at interface 1, 4H-SiC(11-20) under nitrided SiO₂"], "model": "The clean cell has 251 atoms and is 10.7 × 10.1 Å in the plane. It repeats 15 Å of 4H-SiC and 12 Å of amorphous SiO₂, with no vacuum. In the plane the 4H-SiC has r²SCAN's lattice constant (a = 3.078 Å). The film is one small, fully bonded network of about 2.3 g/cm³, which stands in for the glass. Each face has seven Si–O and one C–Si bonds to the film, with six threefold N atoms in place of C. The cell is one of 48 networks that were annealed by switching bonds under a model of springs, with four H atoms on chosen sorts of site. The learned potential PET-MAD relaxed the lowest, and r²SCAN chose among eight for a low energy, a clean gap, a small field in the channel and a usual density. The cell was aged until 47 anneals and pushes with PET-MAD proposed nothing that r²SCAN put 0.01 eV lower. r²SCAN then relaxed its atoms and its period. A real interface has many local structures, and this is only one.", "method": "Plane-wave PAW DFT in our DFT code, with waves that fade out about a cutoff of 510 eV and end at 561, the one k-point (¼, ¼, ¼) and 0.01 eV of Gaussian smearing. The meta-GGA r²SCAN and the screened hybrid HSE06 each relaxed all the atoms, at a fixed lattice. The learned potential PET-MAD, which knows no charge, relaxed 66 starts near this site and proposed 27 forms. Rough neutral single points, and then the relaxed states' orbitals, suggested which charges could be stable with the Fermi level between about -1.6 and 4.7 eV on HSE06's scale below. No charge past ±4 was tried, nor past ±2 in a cell that differs from the clean one only by an O atom or an added H. r²SCAN relaxed the likeliest forms, and some that were built by rule, with the charge +1, 0 or −1. In each charge that it held, it also relaxed any new form among the lowest two that another learned potential found from those forms and 32 or more distortions. That search had two rounds, whose starts and forms are counted together, repeats included. The second had more and other distortions, and handed up to twice as many forms to r²SCAN. HSE06 relaxed the lowest of them and further starts, with the charge +1, 0 or −1. Each charge's lowest state was then solved again, in every functional, with a free spin and a search for lower electronic states. A charge counts only if it stays at the defect. Its periodic images are removed by this study's own solution of Komsa and Pasquarello's model, with a Gaussian charge and a fitted dipole between layers of calculated permittivity, lined up at the far atoms. As a check, HSE06 relaxed each state again in a cell of twice the area, without that search. A layer's band edges are calculated apart, in the same functional on a k-mesh, and lined up by the potential at its inner atoms. They are the bulk material's, and lack a thin layer's confinement, though a monolayer's are those of the lone sheet. A crystal's have r²SCAN's shift from spin–orbit coupling, which nothing else has, and a glass's lie in the tails of its bands. No energy has vibrations or temperature.", "known_errors": "Against 10 measured levels of dangling bonds at Si and SiC under SiO₂, HSE06 was 0.58 eV off on average (28% of the gap). That failed our check, as it did no better between like cases than predicting no change. On Si its +1/0 levels were on average 0.31 eV too low (28%), and its 0/−1 levels 0.13 eV too high (12%). On SiC those of a C adatom over a second-layer C, which may not be the measured centre, were 2.01 eV too high (62%). On the hollow site, which was tried afterwards, its +1/0 level was 0.43 eV too low (13%), and its 0/−1 level 0.92 eV too high (28%). Against 46 measured levels of main-group defects in bulk crystals, placed in the middle of such stacks' channels, HSE06 gave a value for 43, and was 0.13 eV off on average (7% of the gap). That missed our marks, but beat predicting no change between like cases. Against 24 measured levels of transition metals placed likewise, HSE06 was 0.18 eV off on average (13% of the gap). That passed our check. Against 9 measured levels in insulators, which are less surely assigned, HSE06 gave a value for 7, and was 0.54 eV off on average (8% of the insulator's calculated gap), mostly too low. That missed our marks, but beat predicting no change between like cases. Against 36 measured valence offsets at insulators, HSE06 was 0.73 eV off on average (36% of their size), mostly too low. That missed our marks, but beat predicting no change between like cases. HSE06's isotropic hyperfine couplings were a median of 22% from 9 measured ones. That missed our marks, but beat predicting no change between like cases. A 4×4 k-mesh moved r²SCAN's formation energies of seven defects by up to 0.03 eV (about 1%) in a stack on Si that is 12 Å wide, and a Si vacancy's by 0.18 eV (about 5%) in one of 11 Å. The search for forms had one round unless the method says two, and it can miss a lower one, above all in a glass. After one round, a harder search put some charge over 0.1 eV lower in r²SCAN in 18 of 70 random defects, by 0.55 eV on average (19% of those formation energies) and up to 1.3. After two, a third round did so in 8 of 50 others, by 0.47 eV on average (23% of those formation energies) and up to 1.0. A state with fewer than two unpaired electrons had our DFT code's light search for lower electronic states, and its standard one lowered none of 180 such states. In 139 defects, VASP's r²SCAN levels on the same structures differed by 0.02 eV on average (0.8% of the first layer's HSE06 gap).", "notes": ["At a level outside the gap of 4H-SiC, one of the two charges would in time give its carrier to those bands. It stays at the defect here, since this thin cell's gap is wider or its own atoms hold it."], "conventions": "Edges, levels and orbitals count from each functional's own valence edge of 4H-SiC, where that layer comes nearest to the defect. A formation energy has the Fermi level there, and exchanges atoms with H₂ molecules. Atoms keep their numbers in the clean stack. The near atoms' places count from the defect's centre, with z across the layers. Each is at its periodic image nearest that, so a bond may cross the cell's edge. An IAO charge is an atom's charge in our DFT code's intrinsic atomic orbitals. A distortion includes any shift of whole layers against each other, which so small a cell can exaggerate.", "band_edges_eV": {"HSE06": {"4H-SiC": {"valence": 0.0, "conduction": 3.13}, "amorphous SiO₂": {"valence": -2.53, "conduction": 4.94}}, "HISS": {"4H-SiC": {"valence": 0.0, "conduction": 3.67}, "amorphous SiO₂": {"valence": -2.92, "conduction": 5.62}}, "TASK": {"4H-SiC": {"valence": 0.0, "conduction": 2.96}, "amorphous SiO₂": {"valence": -2.37, "conduction": 6.13}}, "r²SCAN": {"4H-SiC": {"valence": 0.0, "conduction": 2.6}, "amorphous SiO₂": {"valence": -2.12, "conduction": 4.24}}, "G₀W₀ from HSE06, in the bulk crystal, on HSE06's scale, with no like correction to the defect's levels": {"known_error": "G₀W₀'s edges aren't shown to be better than the hybrids'. It has no vertex terms or vibrations, its gap of Si is 1.41 eV, or 26% over the 1.12 measured at room temperature, and a start from r²SCAN made seven crystals' gaps 6 to 15% narrower.", "4H-SiC": {"valence": -0.68, "conduction": 3.01}}}, "lowest held charges as the Fermi level rises through the gap of 4H-SiC": {"HSE06": ["+1", "−1"], "HISS": ["+1", "−1"], "TASK": ["+1", "−1"], "r²SCAN": ["+1", "−1"]}, "charge_transition_levels": [{"charges": "+1/0", "eV": {"HSE06": 4.07, "HISS": 4.46, "TASK": 3.89, "r²SCAN": 3.51}, "against 4H-SiC": {"over the conduction edge": ["HSE06", "HISS", "TASK", "r²SCAN"]}, "in_HSE06": {"both_charges_can_be_the_lowest": false, "mass_weighted_distortion_angstrom_root_u": 2.1, "note": "The two charges differ in their bonds, so the distortion and any relaxation energy include that rebonding, which may have a barrier.", "from the edges of 4H-SiC, eV": {"over_valence": 4.07, "under_conduction": -0.93}, "from the edges of amorphous SiO₂, eV": {"over_valence": 6.6, "under_conduction": 0.87}, "at the fixed atoms of charge 0": {"vertical_level_eV": -0.17, "relaxation_energy_eV": 4.24}, "eV in a cell of twice the area": 4.06}}, {"charges": "+1/−1", "eV": {"HSE06": 2.63, "HISS": 3.01, "TASK": 2.27, "r²SCAN": 2.17}, "against 4H-SiC": {"in the gap": ["HSE06", "HISS", "TASK", "r²SCAN"]}, "in_HSE06": {"both_charges_can_be_the_lowest": true, "mass_weighted_distortion_angstrom_root_u": 3.8, "note": "The two charges differ in their bonds, so the distortion and any relaxation energy include that rebonding, which may have a barrier.", "from the edges of 4H-SiC, eV": {"over_valence": 2.63, "under_conduction": 0.5}, "from the edges of amorphous SiO₂, eV": {"over_valence": 5.17, "under_conduction": 2.31}, "eV in a cell of twice the area": 2.62}}, {"charges": "0/−1", "eV": {"HSE06": 1.2, "HISS": 1.55, "TASK": 0.66, "r²SCAN": 0.84}, "against 4H-SiC": {"in the gap": ["HSE06", "HISS", "TASK", "r²SCAN"]}, "in_HSE06": {"both_charges_can_be_the_lowest": false, "mass_weighted_distortion_angstrom_root_u": 2.2, "note": "The two charges differ in their bonds, so the distortion and any relaxation energy include that rebonding, which may have a barrier.", "from the edges of 4H-SiC, eV": {"over_valence": 1.2, "under_conduction": 1.94}, "from the edges of amorphous SiO₂, eV": {"over_valence": 3.73, "under_conduction": 3.74}, "at the fixed atoms of charge 0": {"vertical_level_eV": 3.01, "relaxation_energy_eV": 1.81}, "at the fixed atoms of charge −1": {"vertical_level_eV": 0.12, "relaxation_energy_eV": 1.07}, "eV in a cell of twice the area": 1.18}}], "U = E(q+1) + E(q−1) − 2E(q), in eV, by q": {"0": {"HSE06": -2.87, "HISS": -2.91, "TASK": -3.22, "r²SCAN": -2.67}}, "charge_states": [{"charge": "+1", "formation_energy_eV": {"HSE06": -1.45, "HISS": -1.77, "r²SCAN": -0.99}, "in_HSE06": {"net_spin_moment_mu_B": 0, "atoms": [{"atom": "H252", "bonds_angstrom": {"N148": 1.027}, "iao_charge": 0.33}], "new_bonds_angstrom": {"N148–H252": 1.03}, "largest_move_of_a_host_atom_angstrom": {"within 5 Å": 0.12, "beyond": 0.03}, "included_correction_for_periodic_images_eV": 0.08, "near_atoms_angstrom": {"H252": [-0.89, -0.76, 0.27], "N148": [-1.38, -1.05, -0.58], "O215": [1.76, -0.55, 0.98], "Si129": [-0.4, -0.33, -2.06], "O214": [-0.43, 2.03, 0.7], "Si149": [2.31, -0.21, -0.53], "Si145": [0.55, 2.28, -0.6], "C136": [1.33, -0.95, -1.96], "C130": [-0.41, 1.54, -2.03], "N150": [2.15, 1.53, -0.7], "Si170": [1.99, 0.23, 2.41], "Si157": [-3.09, -0.29, -0.46], "O227": [0.56, 0.49, 3.09], "Si174": [-2.02, 2.41, 0.92], "Si147": [-1.4, -2.96, -0.43], "C158": [-3.01, 1.58, -0.46], "O230": [-0.89, -3.26, 1.09]}}, "change of HSE06's formation energy in a cell of twice the area, eV": 0.01, "higher_forms_without_the_electronic_search": {"r²SCAN": [{"eV_higher": 1.44, "net_spin_moment_mu_B": 0, "new_bonds_angstrom": {"N150–H252": 1.03}}, {"eV_higher": 1.48, "net_spin_moment_mu_B": 0, "new_bonds_angstrom": {"N146–H252": 1.03}}, {"eV_higher": 1.79, "net_spin_moment_mu_B": 0, "new_bonds_angstrom": {"Si117–H252": 1.73, "C136–H252": 1.11}, "broken_bonds_angstrom": {"Si117–C136": 2.7}}, {"eV_higher": 1.91, "net_spin_moment_mu_B": 0, "new_bonds_angstrom": {"C118–H252": 1.1, "Si131–H252": 1.7}, "broken_bonds_angstrom": {"C118–Si131": 2.67}}, {"eV_higher": 2.12, "net_spin_moment_mu_B": 0, "new_bonds_angstrom": {"C118–H252": 1.12, "Si131–H252": 1.75}}]}}, {"charge": "0", "formation_energy_eV": {"HSE06": 2.61, "HISS": 2.69, "r²SCAN": 2.52}, "in_HSE06": {"net_spin_moment_mu_B": 1, "atoms": [{"atom": "H252", "bonds_angstrom": {}, "iao_charge": 0.0}], "largest_move_of_a_host_atom_angstrom": {"within 5 Å": 0.13, "beyond": 0.06}, "hirshfeld_spins": {"H252": 0.43, "N148": 0.14}, "hyperfine_couplings_MHz": [{"atom": "H252", "isotope": "H-1", "isotropic": 1158.9, "principal_values": [1154.0, 1156.7, 1166.1]}, {"atom": "N148", "isotope": "N-14", "isotropic": 44.0, "principal_values": [36.4, 36.5, 59.0]}, {"atom": "O214", "isotope": "O-17", "isotropic": -23.5, "principal_values": [-36.9, -16.9, -16.7]}, {"atom": "O215", "isotope": "O-17", "isotropic": -21.9, "principal_values": [-36.5, -14.7, -14.6]}], "localised_orbitals": [{"eV": -0.07, "spin": "up", "filling": 1.0, "share_on_the_near_atoms": 0.71, "largest_shares": {"H252": 0.3, "N148": 0.2}}, {"eV": 2.85, "spin": "down", "filling": 0.0, "share_on_the_near_atoms": 0.81, "largest_shares": {"H252": 0.44, "N148": 0.11}}], "included_correction_for_periodic_images_eV": 0.0, "near_atoms_angstrom": {"H252": [0.0, 0.0, 0.0], "N148": [-1.47, -1.12, -0.7], "Si129": [-0.44, -0.37, -1.98], "O215": [1.92, -0.62, 1.04], "O214": [-0.44, 2.12, 0.74], "Si149": [2.29, -0.23, -0.52], "Si145": [0.53, 2.26, -0.59], "C136": [1.33, -0.97, -1.97], "C130": [-0.42, 1.53, -2.04], "N150": [2.14, 1.52, -0.69], "Si157": [-3.04, -0.33, -0.47], "O227": [0.57, 0.45, 3.07], "Si170": [2.03, 0.22, 2.44], "Si147": [-1.42, -2.87, -0.44], "Si174": [-2.05, 2.42, 0.91], "C158": [-3.01, 1.57, -0.46], "O230": [-0.91, -3.27, 1.08]}}, "change of HSE06's formation energy in a cell of twice the area, eV": 0.0, "higher_forms_without_the_electronic_search": {"HSE06": [{"eV_higher": 0.04, "net_spin_moment_mu_B": 1, "new_bonds_angstrom": {"C136–H252": 1.08}, "broken_bonds_angstrom": {"C136–Si149": 3.25}}], "r²SCAN": [{"eV_higher": 0.07, "net_spin_moment_mu_B": 1, "new_bonds_angstrom": {"C136–H252": 1.08}, "broken_bonds_angstrom": {"C136–Si149": 3.25}}, {"eV_higher": 0.15, "net_spin_moment_mu_B": 1, "new_bonds_angstrom": {"C136–H252": 1.11}, "broken_bonds_angstrom": {"Si117–C136": 2.96}}, {"eV_higher": 0.5, "net_spin_moment_mu_B": 1}, {"eV_higher": 0.85, "net_spin_moment_mu_B": 1, "new_bonds_angstrom": {"N150–H252": 1.03}, "broken_bonds_angstrom": {"Si131–N150": 2.6}}]}}, {"charge": "−1", "formation_energy_eV": {"HSE06": 3.81, "HISS": 4.25, "r²SCAN": 3.36}, "in_HSE06": {"net_spin_moment_mu_B": 0, "atoms": [{"atom": "H252", "bonds_angstrom": {"Si145": 1.666}, "iao_charge": -0.28}], "new_bonds_angstrom": {"Si145–H252": 1.67}, "largest_move_of_a_host_atom_angstrom": {"within 5 Å": 0.3, "beyond": 0.12}, "localised_orbitals": [{"eV": 0.41, "spin": "both", "filling": 1.0, "share_on_the_near_atoms": 0.67, "largest_shares": {"H252": 0.22, "N146": 0.11, "C130": 0.07, "O214": 0.05}}], "included_correction_for_periodic_images_eV": 0.08, "near_atoms_angstrom": {"H252": [0.48, 0.43, -0.07], "N148": [-1.47, -1.12, -0.7], "Si129": [-0.45, -0.38, -1.97], "Si145": [0.54, 2.04, -0.51], "Si149": [2.2, -0.18, -0.49], "O214": [-0.5, 2.24, 0.8], "O215": [2.06, -0.68, 1.11], "C136": [1.32, -0.98, -1.98], "C130": [-0.43, 1.51, -2.06], "N150": [2.26, 1.56, -0.71], "Si157": [-3.03, -0.33, -0.48], "O227": [0.58, 0.43, 3.05], "Si170": [2.05, 0.2, 2.46], "Si147": [-1.43, -2.86, -0.45], "Si174": [-2.08, 2.46, 0.92], "C158": [-3.02, 1.57, -0.46], "O230": [-0.93, -3.28, 1.08]}}, "change of HSE06's formation energy in a cell of twice the area, eV": -0.01, "higher_forms_without_the_electronic_search": {"r²SCAN": [{"eV_higher": 0.49, "net_spin_moment_mu_B": 0, "new_bonds_angstrom": {"Si97–H252": 1.81, "Si113–H252": 1.78, "Si117–H252": 1.76}}, {"eV_higher": 1.62, "net_spin_moment_mu_B": 0, "new_bonds_angstrom": {"N150–H252": 1.02}, "broken_bonds_angstrom": {"Si131–N150": 2.76}}, {"eV_higher": 1.78, "net_spin_moment_mu_B": 0, "new_bonds_angstrom": {"C136–H252": 1.1}, "broken_bonds_angstrom": {"Si117–C136": 3.07}}]}}], "agreement_of_the_functionals": {"formation_energies_of_one_sign": "3 of 3"}, "run_times": ["r²SCAN relaxation in our DFT code, 8 runs (251 to 252 atoms): 35 to 757 s each on 16 vCPUs (AMD EPYC, Intel Xeon).", "search of the defect's forms with the learned potential PET-MAD, 2 runs (252 atoms): 567 to 627 s each on 16 vCPUs (AMD EPYC).", "r²SCAN single point with a search for lower states in our DFT code (251 atoms): 76 s on 16 vCPUs (AMD EPYC).", "r²SCAN rough single points on the proposed forms in our DFT code, 6 runs (252 atoms): 68 to 109 s each on 16 vCPUs (AMD EPYC, Intel Xeon, Intel Xeon 6975P-C).", "r²SCAN relaxation in our DFT code, 13 runs (252 atoms): 10 to 24 s each on one H100.", "relaxations with a learned potential, and not DFT, 6 runs (252 atoms): 8 to 16 s each on one shared H100.", "r²SCAN single point with a search for lower states in our DFT code, 3 runs (252 atoms): 10 to 24 s each on one H100.", "HSE06 relaxation in our DFT code (251 atoms): 246 s on 16 vCPUs (AMD EPYC).", "HSE06 single point with a search for lower states in our DFT code (251 atoms): 25 s on one H200.", "HSE06 relaxation in our DFT code, 7 runs (252 to 503 atoms): 13 to 49 s each on one H100.", "HSE06 single point with a search for lower states in our DFT code, 6 runs (252 atoms): 27 to 43 s each on one H100.", "HISS single point with a search for lower states in our DFT code, 3 runs (252 atoms): 48 to 62 s each on one H100.", "HISS single point with a search for lower states in our DFT code (251 atoms): 45 s on one H200.", "TASK single point with a search for lower states in our DFT code, 3 runs (252 atoms): 10 to 13 s each on one H100.", "TASK single point with a search for lower states in our DFT code (251 atoms): 71 s on 16 vCPUs (AMD EPYC).", "HSE06 relaxation in our DFT code (502 atoms): 31 s on one H200."]}